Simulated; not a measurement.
{"formula": "Pd2TeSe6", "space_group": "P-31m", "property": "band gap", "method": {"name": "HSE06, without phonons or spin–orbit coupling, but for the values that name the coupling", "program": "dft", "known_error": "In our tests HSE06 closed several narrow gaps, of up to 0.3 eV, and an optical one of 0.75 eV. A zero can also be false where the real crystal has a lower symmetry."}, "notes": ["The calculation keeps the crystal's symmetry, so it could miss a gap that needs orbitals or charges to order, or atoms to pair."], "structure": {"cell": {"a": 6.654, "c": 5.034}, "sites": [["Pd", "2c", "1/3", "2/3", 0], ["Te", "1a", 0, 0, 0], ["Se", "6k", 0.3593, 0, 0.2817]], "relaxed_in": "r²SCAN+rVV10", "starting_structure": "a calculated one from the Alexandria database"}, "values": {"band_gap_eV": 0.0, "band_gap_with_spin_orbit_eV": 0.0}, "ground_state": {"method": "r²SCAN+rVV10", "program": "dft", "energy_above_hull_meV_per_atom": 34, "band_gap_eV": 0.0, "band_gap_with_spin_orbit_eV": 0.0, "magnetic_order": "none"}, "notes_on_the_results": {"notes": ["When HSE06 is made self-consistent with spin–orbit coupling, there is still no gap."]}, "run_times": {"this_property": ["HSE06 single point with band energies (9 atoms, 96 k-points, bands at 6 k-points): 44 s on 16 vCPUs (AMD EPYC).", "HSE06 single point (9 atoms, 96 k-points): 18 s on 16 vCPUs (AMD EPYC).", "r²SCAN+SOC single point with band energies (9 atoms, 175 k-points, with a search for the band edges over many further k-points): 18 s on 16 vCPUs (AMD EPYC).", "HSE06+SOC single point with band energies (9 atoms, 96 k-points, bands at 1 k-point): 2.6 min on 32 vCPUs (AMD EPYC).", "r²SCAN single point, 2 runs (9 atoms): 8 s (80 k-points) and 19 s (640 k-points) on 4 vCPUs (AMD EPYC).", "r²SCAN single point with band energies (9 atoms, 288 k-points, bands at 157 k-points): 14 s on 16 vCPUs (AMD EPYC).", "Together these used 1.8 vCPU-hours."]}}